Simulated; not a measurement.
{"property": "core-level binding energies and their shifts (XPS)", "surface": "aminated monoclinic HfO₂(001), with 3.8 bridging NH₂ and 3.8 bridging OH per nm²", "species": "C4F6 (hexafluorobutadiene), after a reaction on the surface. It is split into C4F5 (bonded to the surface's O) and F (bonded to the surface's Hf). Within the adsorbate 1 C–F bond opened. Within the slab 1 Hf–O and 1 O–H bonds opened and 1 O–H bond formed.", "structure_from": "r²SCAN+rVV10 in our DFT code relaxed it, after a search with a learned potential. That search was for the whole adsorbate and met this product on the way, so other products may lie lower, and the barrier to it wasn't calculated. In that functional it lies at -2.18 eV from the clean slab and the free adsorbate.", "series": ["Core levels of the products of the adsorption of the fluorocarbons on aminated monoclinic HfO₂(001), with 3.8 bridging NH₂ and 3.8 bridging OH per nm², changing the carbon frame", "Core levels of the products of the adsorption of C4F6 on monoclinic HfO₂(001), changing how the surface is ended"], "slab": "The slab was cut from the bulk crystal, with 4 trilayers, of which the lowest is held. NH₃ was split on it, at places that were sought with the learned potential PET-MAD and ranked in r²SCAN+rVV10. Its back has the same ending, which is held too. Here its cell has 24 H, 8 N, 64 O, 32 Hf, 6 F and 4 C in all, on 1.06 nm², which makes 0.95 of the added species per nm². The clean face is metastable, as a rearranged form of a slab of 128 atoms lies about 0.5 eV lower in r²SCAN+rVV10.", "definition": "A binding energy is the energy that takes one electron out of that atom's core shell, with the other electrons relaxed and the nuclei held, as in the main line of an X-ray photoelectron spectrum (XPS). It counts from the clean face's vacuum level, with the substrate's own lines held where they are on the clean face, as spectra are aligned in practice. A measured spectrum counts from the sample's Fermi level, and so lies several eV lower, so it's the distances between the lines here, the substrate's included, that compare with one. A shift is this line less the other, so that a positive one is a higher binding energy. Its initial-state part is the change in the depth of the shell's Kohn–Sham level without a hole, and its final-state part is the rest, which is negative where the hole is better screened. Satellites, multiplets and vibrations are left out.", "method": "Plane-wave PAW DFT in VASP 6.6.1, in r²SCAN, HSE06 and PBEsol, all on that one structure, with a cutoff of 450 eV, real-space projectors, Gaussian smearing of 0.05 eV, the Γ point, and the Coulomb kernel cut off across the vacuum. The PAW files are H, N_GW, O, Hf_sv_GW, F and C. Each energy is the difference of two self-consistent total energies, with and without the hole (ΔSCF). The hole is spherical and has no spin, and the rest of the core is frozen. The runs have no spin. The electron leaves the slab. Our own classical correction turns the thin slab, with a hole in every cell, into a thick solid with one hole. It treats the hole as a charge in a layered dielectric (after Komsa and Pasquarello, Phys. Rev. Lett. 110, 095505, 2013), whose permittivity is the slab's own answer to a field in r²SCAN. With a hole the bands' fillings are held, with few or no empty bands, so VASP's warnings of too few bands and of their order are expected. The energy is minimised until a step gains under 3 meV, or for at most 16 steps (twice, if those still gain over 30), in PBEsol from the ground state's orbitals, and then in each other functional from the last one's. That aims at the state which grows out of the ground state, though where the hole pulls an empty level down, electrons can drift into it. Charges are Bader's, from critic2, and count the hole's own. They're only a rough guide to a shift, since a hole makes its atom's basin swell, and the border between two atoms of one element moves easily. So a species' gain of Bader electrons overstates what the hole draws from the slab, most of all where its atom is bonded to the surface. A bond here is a distance within about 0.4 Å of the sum of two covalent radii.", "scale": "The calculation gives only differences, so each functional is made to match one measured line of each element, which no shift depends on: F 1s at 694.31 eV in HF gas (as given by Beach, 1985); C 1s at 290.84 eV in CH4 gas (as given by Wang and Chong, 2025); Hf 4f7/2 at 14.2 eV from the Fermi level in hafnium (as given by the X-Ray Data Booklet), with HSE06 made to match r²SCAN on HfCl4 gas instead; O 1s at 539.9 eV in H2O gas (as given by Ozaki et al., 2016). ", "known_errors": "Our lab check was on OH, water and small molecules on oxides, half of them on TiO₂. r²SCAN missed 14 measured shifts between two lines of one element in one sample by 0.30 eV on average, or 11% of their mean size (HSE06 by 0.31 eV and PBEsol by 0.29 eV), and by 1.1 at most, and had the right sign in 14 of the 14 of 0.2 eV or more. It missed 4 distances between lines of unlike elements by 0.34 eV on average, or 0.16% (HSE06 by 0.26 eV and PBEsol by 0.53 eV), and by 0.5 at most. That met our own marks. It had no case like this one, with such a species on this sort of substrate, so these values' errors may be larger. A transition metal's own line in a compound is less sure: r²SCAN missed 6 measured shifts of Ti, Cr, Fe and Co between gases by 0.45 eV on average, or 18% (HSE06 by 0.30 eV). The scale of Hf is set in a metallic crystal, and carries over to other materials less well. On such scales r²SCAN's binding energies of gases were off from measurements by -0.1 to +0.1 eV for Sn, -1.2 to -0.3 eV for Ti, -1.1 to -0.3 eV for Cr, +0.3 to +0.4 eV for Fe and +0.2 to +0.9 eV for Co (at most 0.3%), and no other element was tested. A distance between such a line and another element's has that error too, and shifts between like compounds should be surer. On the molecules by which we chose the PAW files, r²SCAN's shifts differed on average from those of all-electron PySCF, whose whole core relaxes, by 0.03 eV for F (3%; 8 molecules; 0.01 eV in the final-state part alone), 0.05 eV for C (1%; 10 molecules; 0.03 eV in the final-state part alone), 0.04 eV for Hf (2%; 3 molecules; 0.25 eV in the final-state part alone) and 0.03 eV for O (2%; 8 molecules; 0.05 eV in the final-state part alone). In tests on a few insulators and semiconductors, a line moved by 0.03 eV on average and 0.16 at most with the holes twice as far apart, at the same coverage (21 holes, in PBEsol); by 0.03 eV on average and 0.10 at most with a thicker slab (9 holes, in PBEsol); by 0.01 eV on average and 0.08 at most with a finer k-mesh (15 holes, in PBEsol); by 0.03 eV on average and 0.13 at most with a cutoff of 600 eV and exact projectors (9 holes, in r²SCAN). Between our thin slabs of one compound, the distance of the substrate's own lines from each other varies by up to about 0.4 eV (0.7 in SrTiO₃). No shift of a surface species from a free molecule was checked against measurements, and such a one also has the error of the face's vacuum level. The lines are for this coverage, and include the field of the species in the other cells. In three PBEsol tests outside metals, a quarter of the coverage moved a line by 0.14 to 0.37 eV, or 14 to 27% of the species' change to the vacuum level. A line also depends on its structure: bonds 0.02 Å shorter moved one molecule's Hf 4f by 0.22 eV.", "substrate": {"about": "Its own lines are of a hole on one atom near the clean slab's middle, which is only 5 Å under its outermost atoms, moved by their initial-state shifts to the mean of that element's atoms there.", "binding_energy_eV": {"Hf 4f7/2": {"r²SCAN": 20.8, "HSE06": 20.77, "PBEsol": 20.41}, "O 1s": {"r²SCAN": 534.71, "HSE06": 534.7, "PBEsol": 534.81}}, "standard_deviation_of_those_atoms'_levels_in_r²SCAN_eV": {"Hf": 0.02, "O": 0.16}, "electronic_permittivity_in_the_slab's_middle_in_r²SCAN": 4.3, "change_of_the_vacuum_level_from_the_clean_face's_in_r²SCAN_eV": 0.68}, "lines": [{"line": "F 1s", "atom": "F1", "which_is": "F, bonded to 2 Hf of the surface", "atoms_like_it_with_itself": 1, "bond_lengths_ang": {"surface Hf": [2.08, 2.17]}, "height_over_the_clean_face's_outermost_heavy_atom_ang": -1.1, "binding_energy_eV": {"r²SCAN": 689.48, "HSE06": 689.39, "PBEsol": 689.4}, "shifts": [{"from": "free C4F6's F bonded to C (the mean of 4 such atoms, at 694.78 eV in r²SCAN)", "eV": {"r²SCAN": -5.29, "HSE06": -5.44, "PBEsol": -5.36}, "initial-state_part_in_r²SCAN_eV": -3.28, "final-state_part_in_r²SCAN_eV": -2.01}], "in_r²SCAN": {"bader_charge_without_and_with_the_hole_e": [-0.78, -0.03], "species'_gain_of_bader_electrons_with_the_hole": 0.16, "correction_for_the_hole's_images_already_included_eV": 3.1}}, {"line": "C 1s", "atom": "C2", "which_is": "C in C4F5, bonded to 2 C, and to O of the surface", "atoms_like_it_with_itself": 1, "bond_lengths_ang": {"C": [1.34, 1.46], "surface O": [1.34]}, "height_over_the_clean_face's_outermost_heavy_atom_ang": 1.9, "binding_energy_eV": {"r²SCAN": 291.09, "HSE06": 291.24, "PBEsol": 291.04}, "shifts": [{"from": "free C4F6's C bonded to 2 C and F", "eV": {"r²SCAN": -3.08, "HSE06": -3.09, "PBEsol": -3.05}, "initial-state_part_in_r²SCAN_eV": -1.78, "final-state_part_in_r²SCAN_eV": -1.3}], "in_r²SCAN": {"bader_charge_without_and_with_the_hole_e": [0.86, -0.55], "species'_gain_of_bader_electrons_with_the_hole": 0.66, "correction_for_the_hole's_images_already_included_eV": 3.62}}, {"line": "F 1s", "atom": "F3", "which_is": "F in C4F5, bonded to C", "atoms_like_it_with_itself": 1, "bond_lengths_ang": {"C": [1.36]}, "height_over_the_clean_face's_outermost_heavy_atom_ang": 2.7, "doubt": "Its energy was slow to settle, probably as electrons drifted into a level that the hole pulls down. So every functional's value may include some or all of that transfer, and a measured line may be split, or lie higher. ", "binding_energy_eV": {"r²SCAN": 691.66, "HSE06": 691.73, "PBEsol": 691.63}, "shifts": [{"from": "free C4F6's F bonded to C (the mean of 2 such atoms, at 693.71 eV in r²SCAN)", "eV": {"r²SCAN": -2.05, "HSE06": -2.03, "PBEsol": -2.07}, "initial-state_part_in_r²SCAN_eV": -0.93, "final-state_part_in_r²SCAN_eV": -1.12}], "in_r²SCAN": {"bader_charge_without_and_with_the_hole_e": [-0.65, 0.06], "species'_gain_of_bader_electrons_with_the_hole": 0.11, "correction_for_the_hole's_images_already_included_eV": 3.72}}, {"line": "F 1s", "atom": "F4", "which_is": "F in C4F5, bonded to C", "atoms_like_it_with_itself": 4, "bond_lengths_ang": {"C": [1.33]}, "height_over_the_clean_face's_outermost_heavy_atom_ang": 2.1, "binding_energy_eV": {"r²SCAN": 692.39, "HSE06": 692.42, "PBEsol": 692.37}, "shifts": [{"from": "free C4F6's F bonded to C (the mean of 4 such atoms, at 694.78 eV in r²SCAN)", "eV": {"r²SCAN": -2.39, "HSE06": -2.41, "PBEsol": -2.38}, "initial-state_part_in_r²SCAN_eV": -1.14, "final-state_part_in_r²SCAN_eV": -1.25}], "in_r²SCAN": {"bader_charge_without_and_with_the_hole_e": [-0.68, 0.05], "species'_gain_of_bader_electrons_with_the_hole": 0.15, "range_of_the_like_atoms'_initial-state_shifts_from_this_one_eV": [-0.12, 0.2], "correction_for_the_hole's_images_already_included_eV": 3.62}}, {"line": "C 1s", "atom": "C5", "which_is": "C in C4F5, bonded to 2 C and F", "atoms_like_it_with_itself": 1, "bond_lengths_ang": {"C": [1.33, 1.46], "F": [1.36]}, "height_over_the_clean_face's_outermost_heavy_atom_ang": 2.5, "binding_energy_eV": {"r²SCAN": 291.83, "HSE06": 292.02, "PBEsol": 291.76}, "shifts": [{"from": "free C4F6's C bonded to 2 C and F", "eV": {"r²SCAN": -2.34, "HSE06": -2.3, "PBEsol": -2.34}, "initial-state_part_in_r²SCAN_eV": -1.2, "final-state_part_in_r²SCAN_eV": -1.14}], "in_r²SCAN": {"bader_charge_without_and_with_the_hole_e": [0.85, -0.54], "species'_gain_of_bader_electrons_with_the_hole": 0.15, "correction_for_the_hole's_images_already_included_eV": 3.7}}, {"line": "C 1s", "atom": "C6", "which_is": "C in C4F5, bonded to 2 F and C", "atoms_like_it_with_itself": 1, "bond_lengths_ang": {"F": [1.32, 1.33], "C": [1.34]}, "height_over_the_clean_face's_outermost_heavy_atom_ang": 2.6, "binding_energy_eV": {"r²SCAN": 293.19, "HSE06": 293.33, "PBEsol": 293.12}, "shifts": [{"from": "free C4F6's C bonded to 2 F and C", "eV": {"r²SCAN": -2.91, "HSE06": -2.94, "PBEsol": -2.85}, "initial-state_part_in_r²SCAN_eV": -1.55, "final-state_part_in_r²SCAN_eV": -1.36}], "in_r²SCAN": {"bader_charge_without_and_with_the_hole_e": [1.06, 0.22], "species'_gain_of_bader_electrons_with_the_hole": 0.26, "correction_for_the_hole's_images_already_included_eV": 3.62}}, {"line": "C 1s", "atom": "C7", "which_is": "C in C4F5, bonded to 2 F and C", "atoms_like_it_with_itself": 1, "bond_lengths_ang": {"F": [1.32, 1.32], "C": [1.33]}, "height_over_the_clean_face's_outermost_heavy_atom_ang": 2.8, "doubt": "Its energy was slow to settle, probably as electrons drifted into a level that the hole pulls down. So every functional's value may include some or all of that transfer, and a measured line may be split, or lie higher. ", "binding_energy_eV": {"r²SCAN": 293.97, "HSE06": 294.17, "PBEsol": 293.84}, "shifts": [{"from": "free C4F6's C bonded to 2 F and C", "eV": {"r²SCAN": -2.12, "HSE06": -2.09, "PBEsol": -2.13}, "initial-state_part_in_r²SCAN_eV": -1.13, "final-state_part_in_r²SCAN_eV": -0.99}], "in_r²SCAN": {"bader_charge_without_and_with_the_hole_e": [1.0, 0.25], "species'_gain_of_bader_electrons_with_the_hole": 0.17, "correction_for_the_hole's_images_already_included_eV": 3.7}}, {"line": "Hf 4f7/2", "atom": "Hf8", "which_is": "surface Hf bonded to 5 O and N, and to F of the species", "atoms_like_it_with_itself": 2, "bond_lengths_ang": {"O": [1.98, 2.09, 2.15, 2.17, 2.3], "N": [2.21], "species F": [2.17]}, "height_over_the_clean_face's_outermost_heavy_atom_ang": -1.1, "binding_energy_eV": {"r²SCAN": 20.6, "HSE06": 20.59, "PBEsol": 20.23}, "shifts": [{"from": "the substrate's own line", "eV": {"r²SCAN": -0.2, "HSE06": -0.18, "PBEsol": -0.18}, "initial-state_part_in_r²SCAN_eV": -0.32, "final-state_part_in_r²SCAN_eV": 0.12}], "in_r²SCAN": {"bader_charge_without_and_with_the_hole_e": [2.64, 2.77], "range_of_the_like_atoms'_initial-state_shifts_from_this_one_eV": [0.0, 0.22], "correction_for_the_hole's_images_already_included_eV": 3.13}}, {"line": "O 1s", "atom": "O9", "which_is": "surface O bonded to Hf, and to C of the species", "atoms_like_it_with_itself": 1, "bond_lengths_ang": {"Hf": [2.15], "species C": [1.34]}, "hydrogen_bonds": ["accepted from O, 1.78 Å from the H"], "height_over_the_clean_face's_outermost_heavy_atom_ang": 0.6, "binding_energy_eV": {"r²SCAN": 535.64, "HSE06": 535.63, "PBEsol": 535.72}, "shifts": [{"from": "the substrate's own line", "eV": {"r²SCAN": 0.93, "HSE06": 0.93, "PBEsol": 0.91}, "initial-state_part_in_r²SCAN_eV": 0.15, "final-state_part_in_r²SCAN_eV": 0.78}], "in_r²SCAN": {"bader_charge_without_and_with_the_hole_e": [-1.24, -0.73], "correction_for_the_hole's_images_already_included_eV": 3.43}}, {"line": "O 1s", "atom": "O10", "which_is": "surface O bonded to H and 2 Hf", "atoms_like_it_with_itself": 1, "bond_lengths_ang": {"H": [0.99], "Hf": [2.08, 2.13]}, "hydrogen_bonds": ["donated to O, 1.78 Å from the H"], "height_over_the_clean_face's_outermost_heavy_atom_ang": -0.4, "binding_energy_eV": {"r²SCAN": 536.0, "HSE06": 536.01, "PBEsol": 536.0}, "shifts": [{"from": "the substrate's own line", "eV": {"r²SCAN": 1.29, "HSE06": 1.32, "PBEsol": 1.19}, "initial-state_part_in_r²SCAN_eV": 0.44, "final-state_part_in_r²SCAN_eV": 0.85}], "in_r²SCAN": {"bader_charge_without_and_with_the_hole_e": [-1.34, -0.82], "correction_for_the_hole's_images_already_included_eV": 3.17}}], "agreement_of_the_functionals": {"shifts_whose_sign_they_agree_on": 10, "shifts_whose_sign_they_disagree_on": 0, "their_mean_span": "0.06 eV, or 3% of the shifts' mean size"}, "clean_face's_top_atoms'_binding_energies_in_r²SCAN_eV": ["Hf bonded to 5 O and N, 1.3 Å deep: 20.60", "O bonded to H and 2 Hf, 0.9 Å deep: 535.74", "Hf bonded to 6 O and N, 1.6 Å deep: 20.81", "O bonded to 2 Hf, 0.4 Å deep: 534.07", "O bonded to 3 Hf, 1.8 Å deep: 534.58", "O bonded to 4 Hf, 2.9 Å deep: 535.05"], "structure": {"about": "In Å, with z along the outward normal. The atoms with lines are numbered, and the rest of the species and the slab's nearest atoms follow.", "cell_ang": [[10.179, 0.0, 0.0], [0.0, 10.368, 0.0], [0.0, 0.0, 26.0]], "atoms": ["F1 0.00 0.00 0.00", "C2 -1.16 1.60 2.98", "F3 -1.45 3.85 3.76", "F4 -0.12 -0.50 3.15", "C5 -2.00 2.61 3.61", "C6 -0.83 0.50 3.67", "C7 -3.28 2.47 3.93", "Hf8 -1.80 1.20 -0.05", "O9 -0.75 1.82 1.72", "O10 1.75 2.15 0.75", "F -1.16 0.23 4.92", "F -4.04 3.43 4.42", "F -3.96 1.35 3.78", "H 0.97 1.82 1.25", "O -3.43 2.08 0.66", "Hf 1.22 -1.60 -0.54", "Hf 3.24 1.07 -0.23", "O -0.58 2.72 -0.79", "Hf 1.15 3.73 -0.55", "O -2.36 -0.31 -1.51", "N -2.64 -0.48 1.13", "O -2.87 2.21 -1.82", "H 1.75 -0.17 1.83", "H 3.19 4.01 1.34", "H -1.87 4.00 1.33", "H -3.15 -0.18 1.95", "O 2.19 2.18 -1.81", "H -1.98 -1.19 1.45", "O 0.44 -0.84 -2.47", "N 2.38 -0.45 1.09", "N 2.51 4.70 1.04", "H -3.05 4.94 1.89", "O -0.58 -2.52 -0.75", "H 5.70 0.90 0.49", "O 4.40 2.73 -0.68", "N -2.58 4.66 1.04", "H 2.00 4.98 1.87"]}, "run_times": ["the ground state of a slab in VASP, in PBEsol and then r²SCAN and then HSE06, with its answer to a field (138 atoms): 2,068 s on 16 vCPUs (Intel Xeon).", "a core hole of a slab in VASP, in PBEsol and then r²SCAN and then HSE06, 10 runs (138 atoms): 1,605 to 2,248 s each on 16 vCPUs (AMD EPYC, Intel Xeon)."]}